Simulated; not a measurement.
{"material": "amorphous Sn₅₇Zn₄₃ oxide", "nominal_atomic_percent": {"O": 61.09, "Sn": 22.18, "Zn": 16.73}, "how_its_cells_were_made": "The learned potential PET-MAD-S 1.6 cooled 6 melts of about 99 atoms (starting temperature 3200 to 3600 K) at 70 to 220 K/ps, with its pressure corrected to DFT's, to 45% of their starting temperature, and then to 300 K in a few ps. VASP, in r²SCAN+rVV10 without spin, then relaxed each glass's atoms and volume at 0 K. Springs kept the hot anions from pairing. So fast a quench leaves more disorder than a real glass has, and the composition may really crystallise or unmix.", "cell": "Number 4 of 6. One cell's values scatter about the glass's.", "atoms_in_the_cell": {"O": 61, "Sn": 22, "Zn": 17}, "structure": {"method": "A learned potential's quench, last relaxed in r²SCAN+rVV10 by our DFT code.", "cubic_cell_side_angstrom": 10.671, "positions_angstrom": {"O": [[6.95, 5.17, 9.53], [5.66, 3.94, 3.92], [9.9, 0.89, 10.55], [0.63, 7.37, 5.79], [5.99, 9.55, 8.76], [10.41, 7.74, 3.32], [9.53, 4.16, 5.22], [7.78, 9.39, 6.21], [5.5, 1.04, 6.75], [9.24, 1.37, 3.42], [5.14, 8.83, 1.47], [2.24, 10.22, 5.56], [10.66, 1.72, 7.5], [8.47, 3.17, 10.66], [8.76, 6.95, 6.18], [0.65, 9.39, 7.7], [5.24, 9.17, 5.89], [2.49, 7.78, 3.43], [7.41, 9.03, 3.61], [4.7, 7.11, 9.5], [2.75, 2.16, 7.26], [9.08, 3.96, 7.89], [3.22, 9.48, 8.22], [1.1, 2.44, 4.55], [10.63, 8.73, 10.43], [4.0, 5.99, 1.74], [9.4, 6.99, 8.55], [1.8, 0.48, 9.44], [3.68, 7.01, 6.57], [8.49, 3.86, 2.65], [3.39, 0.78, 1.47], [10.04, 9.78, 5.32], [1.67, 6.98, 9.09], [9.21, 9.69, 1.88], [6.48, 0.85, 3.81], [6.89, 6.41, 1.6], [9.43, 6.09, 0.99], [0.69, 3.48, 9.7], [3.7, 1.9, 4.42], [8.75, 9.89, 8.47], [6.4, 7.09, 7.17], [2.81, 3.6, 2.2], [1.49, 5.78, 1.01], [7.0, 4.74, 6.31], [7.08, 0.31, 0.61], [2.67, 8.43, 0.44], [8.15, 6.57, 3.82], [0.58, 2.36, 1.93], [4.26, 9.71, 3.67], [3.43, 4.6, 9.79], [1.53, 4.62, 6.89], [7.63, 1.71, 8.73], [4.51, 4.28, 7.21], [3.22, 5.04, 4.62], [1.45, 10.37, 2.85], [7.83, 8.25, 0.22], [8.1, 1.27, 6.12], [4.91, 2.02, 9.62], [5.42, 6.83, 4.41], [6.21, 3.4, 1.26], [0.51, 5.05, 3.51]], "Sn": [[4.75, 8.3, 7.73], [0.97, 9.01, 4.41], [8.9, 9.85, 10.5], [8.63, 7.69, 2.11], [7.02, 7.75, 5.24], [8.37, 0.01, 4.56], [4.79, 0.36, 5.02], [9.72, 2.4, 9.22], [3.22, 9.47, 2.02], [9.61, 8.57, 7.15], [2.29, 1.75, 3.0], [5.12, 5.07, 5.47], [7.12, 0.12, 7.61], [6.71, 2.07, 10.49], [1.65, 9.08, 9.45], [10.17, 3.2, 3.51], [1.64, 0.48, 7.3], [3.04, 6.42, 10.55], [2.31, 5.69, 2.92], [9.95, 6.2, 4.65], [7.84, 4.83, 0.91], [7.95, 5.75, 7.86]], "Zn": [[5.12, 5.1, 8.93], [10.31, 0.61, 1.84], [10.47, 6.77, 10.2], [10.66, 3.54, 6.7], [4.65, 2.43, 7.73], [3.37, 1.13, 10.22], [2.2, 3.78, 8.51], [5.4, 7.11, 2.45], [4.69, 4.06, 2.24], [1.89, 6.5, 7.09], [1.38, 3.79, 0.73], [6.0, 8.36, 10.41], [6.38, 10.19, 2.25], [7.99, 3.13, 6.3], [7.0, 2.74, 3.25], [3.83, 8.06, 4.91], [2.53, 3.4, 5.58]]}}, "density": {"method": "The volume that VASP's r²SCAN+rVV10 gave after the learned potential's quench.", "known_error": "It was 4% from the measured density (root mean square) in 45 oxide glasses and dense films.", "g_per_cm3": 6.42}, "thermal_conductivity": {"method": "Calculated by the harmonic theory of Allen and Feldman, in r²SCAN+rVV10 without spin, by our plane-wave PAW DFT code. That relaxed the cell's atoms again at its volume, to 0.003 eV/Å, and found its force constants by perturbation theory, at 500 eV and Γ. They were interpolated to 4×4×4 wavevectors, with the long-ranged forces of the Born charges. A mode's diffusivity sums its couplings to the others by the heat flux, and we gave that sum's delta function a Gaussian's standard deviation of 1 meV, which is four spacings of the lower half of the modes. The modes have Bose–Einstein statistics, and the structure is frozen at every temperature. Anharmonicity, the long free paths of sound waves, any electrons' heat and a film's interfaces are left out.", "known_error": "It usually reads low, and it failed its check on films. For about 55 bulk oxide glasses at room temperature, it gave a median 0.8 of the measured value, and 0.65 to 1.1 for eight in ten. About a quarter of those were measured as diffusivities, which we multiplied by our own heat capacities. For 19 oxide and nitride films the median was 0.8 too, but that range was 0.5 to 1.6, and it predicted the changes between one laboratory's films no better than assuming none. In–Zn and In–Ga–Zn oxides read 0.45 to 0.75, and no oxide of Hf or Zr could be checked. Other temperatures are nearly unchecked, and the cold values can be much lower still, as Si₃N₄'s was at 100 K.", "at_300_k_w_per_m_k": 0.859, "along_x_y_and_z_at_300_k_w_per_m_k": [0.87, 0.813, 0.894], "by_temperature_w_per_m_k": {"100 K": 0.473, "150 K": 0.629, "200 K": 0.735, "250 K": 0.808, "300 K": 0.859, "400 K": 0.92, "500 K": 0.953, "600 K": 0.972}}, "dielectric_response": {"method": "Perturbation theory in r²SCAN+rVV10 by our DFT code, on a shifted 2×2×2 mesh, with the ions' part from the harmonic modes at Γ. One soft mode can dominate that part in a cell.", "known_error": "These weren't themselves checked against measurements. In 356 oxide cells both constants were a median 2% above those of a method in VASP, whose static constant erred by about 25% against measured oxides. That one was 1.6 to 1.8 times too high for five of nine films with much La or Zr, and only 0.4 to 0.6 of the four highest measured constants, those of Nb₂O₅, SrTa₂O₆, LaLuO₃ and a bismuth borate.", "electronic_dielectric_constant": 4.37, "static_dielectric_constant": 17.2, "mean_born_charges_e": {"O": -2.09, "Sn": 4.11, "Zn": 2.2}}, "notes_on_the_results": {"remarks": ["1 of the 6 melts showed Bragg peaks at first, and ended amorphous only when cooled again, faster."]}, "run_times": ["r²SCAN+rVV10 relaxation, perturbation theory with a field and Allen–Feldman sums in our DFT code (100 atoms): 595 s on 16 vCPUs (AMD EPYC)."]}